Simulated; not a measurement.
{"formula": "Mn4SiO7", "space_group": "P6_3", "property": "relaxed structure and formation energy", "method": {"name": "r²SCAN+U (U = 1.7 eV on Mn)", "program": "dft", "known_error": "On oxides and halides with a U in our tests, it missed measured formation enthalpies by 0.03 eV per atom and volumes by 1% on average. Its competing phases and elements may have used any of our builds. Put on one zero, their energies agreed within 0.13 meV per atom in nine of ten, but about one magnetic run in fifty ended in another state."}, "notes": ["A learned potential took the relaxation's first steps, and DFT finished it. No distortion of lower symmetry was looked for, except any that an order of spins or orbitals brings, so the crystal may be unstable against one.", "The hull is built from a list of measured and predicted phases of these elements, in the same method. Most of those were relaxed by a learned potential and then loosely by DFT, which in a few left the potential's cell as it was.", "The energies of the metals with a U, and of O₂, F₂ and Cl₂, each have a shift that is fitted to measured formation enthalpies.", "A label such as Mn1 counts that element's sites, in the structure's order.", "The formation energy is relative to Mn's fitted energy, diamond Si and O₂'s fitted energy.", "Our list of phases has no other structure of this formula, so none was compared.", "In our tests on oxides, the gap in r²SCAN with a U missed measured ones by 0.5 eV on average, and was about as often too wide as too narrow.", "r²SCAN+U can choose the wrong magnetic order, or give one to a crystal that really has none."], "structure": {"cell": {"a": 8.024, "c": 4.876}, "sites": [["Mn", "2a", 0, 0, 0], ["Mn", "6c", 0.113, 0.4077, 0.4913], ["Si", "2b", "1/3", "2/3", 0.9261], ["O", "2b", "1/3", "2/3", 0.2594], ["O", "6c", 0.0505, 0.8461, 0.2506], ["O", "6c", 0.1296, 0.6244, 0.7867]], "relaxed_in": "r²SCAN+U (U = 1.7 eV on Mn)", "before_relaxation": {"source": "a calculated one from the Materials Project", "space_group": "P6_3", "cell": {"a": 8.128, "c": 4.94}, "sites": [["Mn", "2a", 0, 0, 0], ["Mn", "6c", 0.113, 0.4086, 0.4929], ["Si", "2b", "1/3", "2/3", 0.9272], ["O", "2b", "1/3", "2/3", 0.2601], ["O", "6c", 0.0523, 0.8468, 0.2503], ["O", "6c", 0.1296, 0.6233, 0.7882]]}}, "values": {"formation_energy_eV_per_atom": -2.29, "energy_above_hull_meV_per_atom": 44, "band_gap_eV": 1.51, "gap_is_direct": false, "least_direct_gap_eV": 1.56, "density_g_per_cm3": 4.39, "volume_Å3_per_atom": 11.33, "magnetic_order": "antiferromagnetic", "kind_of_order_is_decided_in_this_method": true, "net_moment_μB_per_formula_unit": 0.0, "dimensions_of_bonding": 3, "is_polar": true, "nearest_neighbours_Å": {"Si–O": 1.63, "Mn–O": 1.92}, "neighbours": {"Mn1": "6 O at 1.92 Å [MnO₆ octahedron, angles 84 to 96°]", "Mn2": "6 O at 2.09 to 2.34 Å [MnO₆ octahedron, uneven bonds, angles 69 to 98°]", "Si": "4 O (1 at 1.63 and 3 at 1.64 Å) [SiO₄ tetrahedron, angles 104 to 114°]", "O1": "1 Si at 1.63 Å and 3 Mn at 2.25 Å", "O2": "4 Mn (2 at 1.92, 1 at 2.16 and 1 at 2.19 Å, the nearest two 79° apart)", "O3": "1 Si at 1.64 Å and 3 Mn (1 at 2.09, 1 at 2.21 and 1 at 2.34 Å)"}, "shortest_distances_of_other_pairs_Å": {"Mn–Mn": 2.44, "Mn–Si": 2.88}, "lowest_mixture_of_other_formulas": [{"formula": "Mn2SiO4", "space_group": "Pnma", "share_of_atoms": 0.438, "formation_energy_eV_per_atom": -2.529, "structure_is_from": "the Materials Project"}, {"formula": "Mn7SiO12", "space_group": "I4_1/acd", "share_of_atoms": 0.417, "formation_energy_eV_per_atom": -2.225}, {"formula": "Mn3O4", "space_group": "I4_1/amd", "share_of_atoms": 0.146, "formation_energy_eV_per_atom": -2.061}], "energy_above_that_mixture_meV_per_atom": 44}, "measured": ["Measured on Mn4SiO7 (welinite): density 4.47 g/cm³."], "notes_on_the_results": {"notes": ["Through its 6 O, Mn1 shares faces with 2 Mn, edges with 3 Mn, and corners with 6 Mn (Mn–O–Mn 136 to 138°). Through its 6 O, Mn2 shares edges with 3 Mn and 1 Si, and corners with 8 Mn (Mn–O–Mn 119 to 138°) and 2 Si. Through its 4 O, Si shares edges with 3 Mn, and corners with 6 Mn.", "The relaxed crystal is itself among the listed phases, one from the Materials Project, and the Materials Project or the COD lists a sample in its space group.", "Occupations of the d shells' natural orbitals, out of 1 for each spin, with U = 1.7 eV on Mn: Mn1, majority 0.99 × 2, 0.98, 0.56 × 2 and minority 0.30 × 2, 0.15, 0.12 × 2; Mn2, majority 1.00 × 3, 0.98, 0.97 and minority 0.09, 0.08, 0.03 × 2, 0.02.", "The band gap is indirect, from a point near k = (0.19, 0.19, 0.05) to a point near k = (0.34, 0.33, 0.32). The least direct gap lies at a point near k = (0.38, 0.17, 0.37). Here k is in the reciprocal axes of the conventional cell."]}, "run_times": {"relaxation_and_ground_state": ["The learned potential PET-OMat, first guess at the structure, which DFT may not use (24 atoms): 8 s on 4 vCPUs (AMD EPYC).", "r²SCAN+U single point, 9 runs (24 atoms, spin-polarised): from 22 s to 28 s (both of those: 45 k-points, light settings) on 4 vCPUs (AMD EPYC), summing to 3.7 min.", "r²SCAN+U single point, 27 runs (spin-polarised): from 9 s (24 atoms, 45 k-points, light settings) to 30 s (48 atoms, 3×3×3 k-mesh, light settings) on 16 vCPUs, summing to 7.9 min.", "r²SCAN+U relaxation, 3 runs (spin-polarised, 6 steps): from 21 s (24 atoms, 45 k-points) to 31 s (48 atoms, 3×3×3 k-mesh) on 16 vCPUs (AMD EPYC), summing to 78 s.", "r²SCAN+U single point with band energies, 4 runs (24 atoms, 200 k-points, spin-polarised): from 38 s (bands at 42 k-points) to 64 s (bands at 120 k-points) on 16 vCPUs (AMD EPYC), summing to 3.5 min.", "Together these used 3.6 vCPU-hours."]}}